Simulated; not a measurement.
{"formula": "MgInSn2", "space_group": "P4/mmm", "property": "plasma frequency and Fermi velocity", "method": {"name": "r²SCAN", "program": "The DFT code and BoltzTraP2 26.3.1", "known_error": "In our tests on 28 metals, its plasma frequencies missed the measured ones by 13% in the median and were mostly too high, most of all in the magnets Fe and FeSn, at 1.7 and 2.6 times the measured."}, "notes": ["BoltzTraP2 interpolated the bands from 2315 irreducible k-points. The sums over the Fermi surface are at 300 K, without spin–orbit coupling. The plasma frequency is Drude's, unscreened. All electrons are taken to have one mean free path λ, which isn't calculated. Correlations that make electrons heavier are left out.", "The remaining notes are on the crystal's structure and ground state.", "r²SCAN puts grey tin, the reference for Sn, about 0.1 eV per atom too far below white tin, the metal (against the real difference in Mehl et al., arXiv:2010.07168). So a metal's formation energy can be about 0.1 eV too high for each Sn atom, as our fit to measured intermetallics also finds, with a wide scatter. That changes its energy above the hull only where elemental Sn is a competing phase."], "values": {"plasma_frequency_eV": 8.36, "rms_fermi_velocity_1e5_m_per_s": 12.9, "resistivity_times_mean_free_path_1e-16_ohm_m2": 9.63, "lowest_plasma_frequency_eV": 7.57, "highest_plasma_frequency_eV": 8.73, "resistivity_times_mean_free_path_along_best_axis_1e-16_ohm_m2": 9.06, "resistivity_times_mean_free_path_along_worst_axis_1e-16_ohm_m2": 11.0}, "structure": {"cell": {"a": 3.345, "c": 9.069}, "sites": [["Mg", "1a", 0, 0, 0], ["In", "1b", 0, 0, 0.5], ["Sn", "2h", 0.5, 0.5, 0.2281]], "relaxed_in": "r²SCAN", "starting_structure": "a calculated one from the Alexandria database"}, "ground_state": {"method": "r²SCAN", "program": "dft", "energy_above_hull_meV_per_atom": 114, "magnetic_order": "none"}, "notes_on_the_results": {"notes": ["The plasma frequency is 8.73 eV in the ab plane and 7.57 along c, with a root mean square of 8.36. On their own k-mesh, these sums have 0.40 states per eV and atom at the Fermi level.", "The resistivity times λ is 9.06 × 10⁻¹⁶ Ω m² in the ab plane and 11.0 along c, with a harmonic mean of 9.63.", "The remaining notes are on the crystal's structure and ground state.", "The crystal's relaxation began in space group Cmmm with 4 atoms in the primitive cell, and ended within 0.03 Å of the higher symmetry of space group P4/mmm."]}, "run_times": {"this_property": ["r²SCAN single point with band energies, 5 runs (4 atoms, 432 k-points): from 12 s (bands at 144 k-points) to 16 s (bands at 320 k-points) on 4 vCPUs (AMD EPYC), summing to 74 s.", "r²SCAN single point with band energies, 2 runs (4 atoms, 432 k-points): 9 s (bands at 2,315 k-points) and 10 s (bands at 844 k-points) on 16 vCPUs (AMD EPYC).", "BoltzTraP2, band interpolation and Boltzmann transport, 4 runs (4 atoms, 6 bands): from 11 s (844 irreducible k-points) to 37 s (2,315 irreducible k-points) on 4 vCPUs (Intel Xeon), summing to 77 s.", "Together these used 15 vCPU-minutes."]}}